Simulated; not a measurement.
{"formula": "Ba2ZnF6", "space_group": "Cmce", "property": "band gap", "method": {"name": "HSE06, without phonons or spin–orbit coupling, but for the values that name the coupling", "program": "dft"}, "values": {"band_gap_eV": 7.42, "gap_type": "direct", "valence_top_at": "Γ", "conduction_bottom_at": "Γ", "least_direct_gap_eV": 7.42, "band_gap_with_spin_orbit_eV": 7.42}, "structure": {"cell": {"a": 16.207, "b": 5.787, "c": 5.787}, "sites": [["Ba", "8d", 0.3491, 0, 0], ["Zn", "4a", 0, 0, 0], ["F", "8d", 0.1192, 0, 0], ["F", "8e", 0.25, 0.2483, 0.25], ["F", "8f", 0, 0.1968, 0.6968]], "relaxed_in": "r²SCAN", "starting_structure": "a guess, made by putting other elements into another crystal's structure, and relaxing or resizing it with learned potentials"}, "ground_state": {"method": "r²SCAN", "program": "dft", "energy_above_hull_meV_per_atom": 0, "band_gap_eV": 5.77, "magnetic_order": "none"}, "notes_on_the_results": {"notes": ["Spin–orbit coupling doesn't change the gap in r²SCAN on this structure, and so is taken not to change HSE06's."], "on_the_method": {"known_error": "In our tests on 19 halides to which it gave over 6 eV, HSE06 was 2 eV narrower than the measured gap on average."}}, "run_times": {"this_property": ["HSE06 single point with band energies (18 atoms, 24 k-points, bands at 2 k-points): 19 s on 16 vCPUs (AMD EPYC).", "r²SCAN+SOC single point with band energies (18 atoms, 36 k-points, with a search for the band edges over many further k-points): 19 s on 16 vCPUs (AMD EPYC).", "Together these used 10 vCPU-minutes.", "Of these, the runs added for a study of the band edges with spin–orbit coupling (methods run: r²SCAN+SOC) used 5.1 vCPU-minutes.", "A calculation may also rest on runs that weren't added for it."]}}